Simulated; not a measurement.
{"formula": "Rb2ErInBr6", "space_group": "P2_1/c", "property": "electric field gradients and quadrupole couplings", "method": {"name": "r²SCAN+rVV10", "program": "our DFT code", "known_error": "In our tests on 74 crystals, 83 quadrupole couplings of various elements lay typically 10% from the measured ones, and within 25% four times in five, though small ones can be far off."}, "notes": ["The gradients are for atoms at rest. Vzz is the tensor's principal value of largest size. A coupling is the size of eQVzz/h, for the isotope's tabulated quadrupole moment Q (Stone, IAEA, INDC(NDS)-0833, 2021). A site's number counts its element's sites in the structure's order.", "Spin–orbit coupling is left out, which can move the gradients at and beside In. In our tests it moved some heavy elements' by next to nothing, and Bi's in Bi₂Se₃ by over half.", "Any hyperfine field from the 4f moments of Er is left out.", "The remaining notes are on the crystal's structure and ground state.", "Er is calculated as trivalent, with its 4f electrons held in the core, so their moment and levels are left out. Its PAW file is pslibrary's, regenerated with an added f projector that was set by agreement with VASP.", "The gap in r²SCAN+rVV10 is usually too narrow, but the 4f levels that are left out, above all Pr's and Tb's, can really lie inside a wide gap, and make the real one narrower still."], "values": {"sites": {"Rb": {"Vzz_1e21_V_per_m2": -1.72, "asymmetry": 0.56, "isotope": "87Rb", "quadrupole_coupling_size_MHz": 5.54, "highest_NQR_line_MHz": 2.91}, "Er": {"Vzz_1e21_V_per_m2": null}, "In": {"Vzz_1e21_V_per_m2": 1.67, "asymmetry": 0.57, "isotope": "115In", "quadrupole_coupling_size_MHz": 31.2, "highest_NQR_line_MHz": 5.07}, "Br1": {"Vzz_1e21_V_per_m2": 9.92, "asymmetry": 0.43, "Vzz_axis": "at 12° to its shortest bond (to Er)", "isotope": "79Br", "quadrupole_coupling_size_MHz": 74.1, "highest_NQR_line_MHz": 38.2}, "Br2": {"Vzz_1e21_V_per_m2": 11.0, "asymmetry": 0.19, "Vzz_axis": "towards a neighbouring Er", "isotope": "79Br", "quadrupole_coupling_size_MHz": 81.8, "highest_NQR_line_MHz": 41.1}, "Br3": {"Vzz_1e21_V_per_m2": 10.1, "asymmetry": 0.07, "Vzz_axis": "at 15° to its shortest bond (to Er)", "isotope": "79Br", "quadrupole_coupling_size_MHz": 75.5, "highest_NQR_line_MHz": 37.8}}}, "structure": {"cell": {"a": 7.559, "b": 8.506, "c": 13.249, "beta": 122.21}, "sites": [["Rb", "4e", 0.2919, 0.0926, 0.7481], ["Er", "2a", 0, 0, 0], ["In", "2d", 0.5, 0, 0.5], ["Br", "4e", 0.1143, 0.0366, 0.2338], ["Br", "4e", 0.2136, 0.7165, 0.058], ["Br", "4e", 0.3531, 0.1642, 0.0476]], "relaxed_in": "r²SCAN+rVV10", "starting_structure": "a calculated one from the Alexandria database"}, "ground_state": {"method": "r²SCAN+rVV10", "program": "our DFT code", "energy_above_hull_meV_per_atom": 19, "magnetic_order_without_4f_moments": "none"}, "notes_on_the_results": {"notes": ["In 10²¹ V/m², Vzz comes out as +2.09 (asymmetry 0.51) at Er. That isn't given as a value, since the 4f electrons are frozen as a round shell, which leaves out their own gradient.", "By Löwdin's projections, Br1's p orbital along the axis of Vzz holds 1.75 electrons, and the two across it 1.88 each on average; Br2's p orbital along the axis of Vzz holds 1.75 electrons, and the two across it 1.88 each on average; Br3's p orbital along the axis of Vzz holds 1.75 electrons, and the two across it 1.88 each on average. These counts move charge from anions to cations, so they compare only between sites with like neighbours, and to about 0.03 electron. In our tests an imbalance of under 0.2 electron followed the gradient poorly."]}, "run_times": {"this_property": ["Our DFT code, r²SCAN+rVV10 single point with electric field gradients (20 atoms, 60 k-points): 21 s on 16 vCPUs (Intel Xeon).", "Our DFT code, r²SCAN+rVV10 single point (20 atoms, 60 k-points): 19 s on 16 vCPUs (AMD EPYC).", "Together these used 11 vCPU-minutes."]}}